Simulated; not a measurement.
{"formula": "Sr11Ga4Sn3", "space_group": "Fm-3m", "property": "magnetic ground state among collinear orders", "method": {"name": "r²SCAN", "program": "dft", "known_error": "On metals with no moment on V to Ni or in an f shell in our tests, it told rightly whether a magnet has a net moment or is an antiferromagnet in 4 of 7, gave moments to 7 of 18 that have no magnetic order, and made weak magnets' moments several times too large. Its competing phases and elements may have used one too. Put on one zero, their energies agreed within 0.13 meV per atom in nine of ten, but about one magnetic run in fifty ended in another state."}, "notes": ["The moments are spins alone, and a site's is that within a sphere whose radius is about 0.4 of its atom's shortest bond.", "A label such as Sr1 counts that element's sites, in the structure's order.", "The values with spin–orbit coupling rest on a further run, with no atom moved and the spins started along c. All the others leave it out.", "r²SCAN can give a metal moments that are too large, or that the real one lacks, and can choose the wrong order."], "caution": "Some of these results are doubtful; see the notes after them.", "structure": {"cell": {"a": 17.218}, "sites": [["Sr", "4a", 0, 0, 0], ["Sr", "4b", 0.5, 0.5, 0.5], ["Sr", "32f", 0.3691, 0.3691, 0.3691], ["Sr", "48h", 0, 0.1668, 0.1668], ["Ga", "32f", 0.1944, 0.1944, 0.1944], ["Sn", "24e", 0.2836, 0, 0]], "relaxed_in": "r²SCAN", "starting_structure": "a calculated one from the Materials Project"}, "values": {"magnetic_order": "antiferromagnetic", "kind_of_order_is_decided_in_this_method": true, "net_moment_μB_per_formula_unit": 0.0, "site_moments_μB": {"Sr1": [0.18, -0.18], "Sr4": [0.06, -0.06, 0.0]}, "with_spin_orbit": {"sizes_of_spin_moments_μB": {"Sr": {"from": 0.0, "to": 0.17}}}, "without_it_on_the_same_k_points": {"sizes_of_spin_moments_μB": {"Sr": {"from": 0.0, "to": 0.17}}}, "list_of_orders_from_another_structure_or_filling": [{"order": "the ground state's order (spins opposed in half of the Sr1–Sr1 pairs at 12.17 Å)", "energy_meV_per_magnetic_atom": -128}, {"order": "parallel spins", "energy_meV_per_magnetic_atom": 0}, {"order": "spins opposed in 2/3 of the Sr1–Sr1 pairs at 12.17 Å", "energy_meV_per_magnetic_atom": 6.2}, {"order": "no moments", "energy_meV_per_magnetic_atom": 98}]}, "ground_state": {"method": "r²SCAN", "program": "dft", "energy_above_hull_meV_per_atom": 16}, "notes_on_the_results": {"notes": ["By their coarse meshes of k-points, the list's energies can be several meV off.", "The runs in the list of orders had another structure, spin state or filling of the orbitals than the ground state, so their energies don't measure the coupling of its spins.", "Spins are opposed in half of the Sr1–Sr1 pairs at 12.17 Å and in all at 17.22 Å. The spins form alternating (111) layers, 9.9 Å apart.", "This is the lowest state found from four collinear starts. The list's distances and energies, per magnetic atom, are from rougher runs with fewer k-points, on the structure to which parallel spins first relaxed. With the two compared states relaxed and with the full k-points, this state lies 72 meV per magnetic atom below parallel spins. The atoms that count as magnetic here are 5% of the Sr.", "Parallel spins gain 43 meV per magnetic atom by a distortion that changes the crystal's symmetry, to which an opposed order led, and the comparison allows for that."]}}